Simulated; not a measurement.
{"formula": "Mn2Sb", "space_group": "P4/nmm", "property": "relaxed structure and ground state", "method": {"name": "rev-vdW-DF2", "program": "VASP 6.6.1", "in_general": "The crystal is relaxed with density functional theory in VASP, a plane-wave PAW code, using rev-vdW-DF2, a nonlocal van der Waals functional, with spin. DFT starts from a learned potential's guess (PET-MAD or PET-OMat) where that lies near the starting structure, and from the starting structure too where the guess goes far. A few collinear magnetic orders are tried wherever a moment survives, and the relaxation keeps the starting symmetry unless such an order lowers it. All this is at 0 K, for perfectly ordered crystals, without zero-point energy, spin–orbit coupling or a Hubbard U. VASP gives the energies, forces and stresses, and our own optimiser moves the atoms and the cell, with the stress corrected for the finite cutoff.", "caveats": ["This functional's exchange is a GGA's, which makes a magnetic insulator's gap far too narrow, or closes it. In our test rev-vdW-DF2 gave NiCl₂ 1.0 eV, where HSE06 gave 4.2."]}, "notes": ["This functional's exchange is a GGA's, which makes a magnetic insulator's gap far too narrow, or closes it. In our test rev-vdW-DF2 gave NiCl₂ 1.0 eV, where HSE06 gave 4.2."], "structure": {"origin_choice": 2, "cell": {"a": 3.894, "c": 6.343}, "sites": [["Mn", "2a", 0.75, 0.25, 0], ["Mn", "2c", 0.25, 0.25, 0.2704], ["Sb", "2c", 0.25, 0.25, 0.7026]], "relaxed_in": "rev-vdW-DF2", "starting_structure": "a measured one from the Crystallography Open Database", "before_relaxation": {"space_group": "P4/nmm", "origin_choice": 2, "cell": {"a": 4.078, "c": 6.557}, "sites": [["Mn", "2a", 0.75, 0.25, 0], ["Mn", "2c", 0.25, 0.25, 0.2897], ["Sb", "2c", 0.25, 0.25, 0.7207]]}}, "values": {"volume_Å3_per_atom": 16.03, "density_g_per_cm3": 8.0, "formation_energy_eV_per_atom": 0.059, "band_gap_eV": 0.0, "magnetic_order": "ferrimagnetic", "net_spin_moment_μB_per_formula_unit": 1.42, "largest_atomic_spin_moment_μB": 3.18}, "measured": ["Measured at an unlisted temperature: a = 4.078 Å and c = 6.557 Å (Zeitschrift für Kristallographie 171, 23, 1985; COD 9008320). The relaxed volume is 11.8% smaller. In the measured cell, the relaxed fractional coordinates put every atom within 0.13 Å of its measured place."], "notes_on_the_results": {"notes": ["Relaxed Mn₂Sb: space group P4/nmm, 6 atoms in the primitive cell, 16.03 Å³ per atom, 8.00 g/cm³", "Neighbours: Mn1 has 8 Mn (4 at 2.59 and 4 at 2.75 Å) and 4 Sb at 2.71 Å [cuboctahedron]. Mn2 has 4 Mn at 2.59 Å and 5 Sb (1 at 2.74 and 4 at 2.76 Å). Sb has 9 Mn (4 at 2.71, 1 at 2.74 and 4 at 2.76 Å). The shortest Sb–Sb distance is 3.77 Å.", "Formation energy: 0.059 eV per atom, from antiferromagnetic γ-Mn (space group I4/mmm, not its usual form) and rhombohedral Sb (space group R-3m).", "Magnetism: ferrimagnetic, with a net moment of 1.42 μB per formula unit (μ₀M = 0.344 T). Spins are opposed in all of the Mn1–Mn2 pairs at 2.59 Å and in none of the Mn1–Mn1 pairs at 2.75 Å. The moments within atomic spheres, whose radii are about 0.4 of each atom's shortest bond and so grow with it, are Mn1 −1.88, Mn2 3.18 μB.", "This is the lowest state found from 19 collinear starts. On the structure relaxed from parallel spins, rougher runs with fewer k-points give the states these energies in meV per Mn, by the share of pairs that are opposed: this order (all of Mn1–Mn2 at 2.68 Å, none of Mn2–Mn2 at 3.87 Å and all of Mn1–Mn2 at 4.94 Å), −111; all of Mn1–Mn2 at 2.68 Å, all of Mn2–Mn2 at 3.87 Å and none of Mn1–Mn2 at 4.94 Å, −78; 3/4 of Mn1–Mn2 at 2.68 Å, half of Mn2–Mn2 at 3.87 Å and 1/4 of Mn1–Mn2 at 4.94 Å, −28; parallel, 0. With each relaxed and with the full k-points, this state lies 122 meV per Mn below parallel spins. The list leaves out further states, from −26 up.", "Band gap (rev-vdW-DF2): none, so it is a metal. The density of states at the Fermi level, averaged over about 0.1 eV, is 0.82 per eV per atom. Its spin polarisation is 22%, in favour of the majority spin."]}, "run_times": {"this_calculation": ["VASP, rev-vdW-DF2 single point, 23 runs (spin-polarised): from 58 s (6 atoms, 216 k-points, light settings) to 24 min (6 atoms, 256 k-points, light settings) on 16 vCPUs, summing to 86 min.", "The learned potential PET-OMat, finite-difference Hessian to precondition DFT's relaxation, 5 runs (6 atoms): 8 to 10 s each on 4 vCPUs (AMD EPYC), summing to 45 s.", "VASP, rev-vdW-DF2 relaxation, 5 runs (6 atoms, spin-polarised): from 3.2 min (192 k-points, 4 steps) to 14 min (192 k-points, 8 steps) on 16 vCPUs, summing to 34 min.", "VASP, rev-vdW-DF2 single point with band energies (6 atoms, 490 k-points, bands at 144 k-points, spin-polarised): 3.6 min on 16 vCPUs (Intel Xeon).", "Together these used 33 vCPU-hours."]}}